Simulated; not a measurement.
{"step": "Cu(cod)* → Cu(cyclo[CH2CH2CHCHCH2CHCHCH])* + H*", "abbreviations": {"cod": "1,5-cyclooctadiene, C8H12"}, "face": "η₂-CuAl(001)", "about": "Part of a network of reactions for the thermal atomic layer deposition of CuAl on itself. The slab was cut from the crystal at rev-vdW-DF2's lattice (a = 12.064, b = 4.085, c = 6.914 Å), and is 11.3 Å thick, with its lowest 70% of atoms held and Al and Cu outermost. That cell is monoclinic, with β = 124.9°. In rev-vdW-DF2 it had the lowest surface energy of 43 endings of 6 low-index faces that aren't polar, each in its smallest cell, at chemical potentials midway between those of the film's equilibria with its two neighbouring solids. In rev-vdW-DF2's tests of this slab with Cl, CO and an adatom, a finer k-mesh than the energies' moved an energy of adsorption by up to 0.02 eV (1.6%), a wider cell (where the site was the same) by 0.01 eV (1.1%), and more held layers by 0.05 eV (3.6%), where the percentages are of those energies' mean size. The film is taken to be this form of the crystal, though it may grow in another, or be amorphous.", "method": "Plane-wave PAW DFT in our DFT code. rev-vdW-DF2 made the structures and vibrations, from starts that learned potentials proposed, and r²SCAN+rVV10, optB88-vdW and RPBE are single points on those structures. optB88-vdW is close kin to rev-vdW-DF2, so their agreement shows little, and RPBE has no dispersion, so it binds large fragments too weakly. A star marks what is adsorbed. Each fragment is alone in its cell on a clean face, where a film that grows is crowded and rough. Energies are electronic, with no zero-point energy unless they say so. The slab is Al60Cu55, with its lowest 80 atoms held, in a cell of 1.23 nm² by 30 Å, with a dipole correction. Its k-mesh is 2×2 shifted for structures and 3×3 shifted for energies, which are extrapolated from a Gaussian smearing of 0.2 eV. Each energy had a search for lower electronic states. rev-vdW-DF2's also tested for a magnet, and the other methods have spin only where it found one. Wavenumbers are with the slab held still, so by the reduced mass the stretch of a bond to one of its atoms is too low, by up to about half where that atom is much the lighter. Reactants and products are each at their lowest found, and apart, from runs that aren't among those timed here. Atoms count as bonded within 1.22 times the sum of their covalent radii plus 0.1 Å, and hollows of different stacking aren't told apart.", "search": "The learned potential PET-MAD began 18 scans and 40 guesses with the bonds half made, and refined the lowest, which it also tried at 24 other places. Another learned potential climbed from 32 copies of the lowest tops. DFT tried 3 of the lowest paths, and a lower one may exist. Moves between sites and conformers are taken to be faster than the step. One calculator jumped between all these structures, which is the likely cause of any warning on its trajectory's energy.", "known_errors": ["Against 15 barriers of small molecules on Ru, Rh, Ir and NiAl, derived from measurements (three are those of functionals that match molecular beams, one of them RPBE), the mean absolute error was 0.41 eV (46% of the mean size) in rev-vdW-DF2, 0.50 (55%) in r²SCAN+rVV10, 0.35 (39%) in optB88-vdW and 0.16 (18%) in RPBE. On average rev-vdW-DF2 put the 7 from the gas 0.56 eV (77%) too low, the 5 splittings on the surface 0.29 eV (31%) too low and the 3 recombinations 0.28 eV (22%) too high. In rev-vdW-DF2, 29 differences between them of over 0.2 eV (0.87 on average) were 58% off, and 86% had the right sign. So rev-vdW-DF2 missed our pass mark (0.2 eV and 25%, with differences under 50% off and 85% right in sign). RPBE met it. Trends between faces are barely tested. No measured case had a halogen, a precursor or a large ligand, or was on Mo or a silicide.", "In all 26 whole reactions that were checked against tabulated enthalpies (of metal halides, carbonyls and RuO₄), all four methods put the way from the gaseous precursor to the film too far uphill, by a mean 1.6 to 1.9 eV a molecule (47% to 57% of the mean size). Their spread doesn't show this error, and how it's shared among the steps is unknown.", "A random 162 steps were searched again on PET-MAD alone, about three times as hard and from another seed. In rev-vdW-DF2 its top was over 0.1 eV lower (about 14% of a typical barrier) in 24, and that much higher in 11. Only 10 of the lower ones were converged saddles that lead to the products, and those were at most 0.5 eV lower.", "As a test of the program alone, VASP made r²SCAN+rVV10 single points on the same structures for 1099 steps of smaller fragments without spin. Its barriers differed from our DFT code's by a mean 0.004 eV (0.6% of their mean size), and by at most 0.03."], "outcome": "The top is a saddle that was converged on DFT's forces, with a negative curvature along its mode. DFT relaxations from its two sides gave the structures before and after it. Those could stop at 0.05 eV/Å, so either may be a shelf and no true minimum.", "top_above_the_reactants_eV": {"rev-vdW-DF2": 1.1, "r²SCAN+rVV10": 1.27, "optB88-vdW": 1.03, "RPBE": 1.06, "range": "0.24 eV, 22% of their mean size (0.24 eV without RPBE)"}, "reaction_energy_eV": {"rev-vdW-DF2": 0.27, "r²SCAN+rVV10": 0.5, "optB88-vdW": 0.08, "RPBE": 0.35, "range": "0.42 eV, 140% of their mean size (0.42 eV without RPBE)", "signs": "agree"}, "rates": {"about": "By transition-state theory, at kT/h over the highest in free energy of the top and the two sides, with no tunnelling, diffusion or count of equivalent paths. Where two fragments meet, a constant is per site, and is to be multiplied by both coverages. The adsorbate's atoms vibrate harmonically on a rigid slab, with imaginary modes and those under 50 cm⁻¹ raised to that, which understates the entropy of what is loosely bound.", "°C": [200, 300, 400], "forward": {"rev-vdW-DF2_zero_point_change_to_the_top_eV": -0.17, "rev-vdW-DF2_prefactor_over_the_top_at_300_°C_per_s": "9.7e+12", "log10_rate_constant_per_s": {"rev-vdW-DF2": [3.0, 4.8, 6.1], "r²SCAN+rVV10": [1.2, 3.3, 4.8], "optB88-vdW": [3.7, 5.4, 6.6], "RPBE": [3.4, 5.2, 6.4], "range": [2.5, 2.1, 1.8], "range_without_RPBE": [2.5, 2.1, 1.8]}}, "backward": {"rev-vdW-DF2_zero_point_change_to_the_top_eV": -0.01, "rev-vdW-DF2_prefactor_over_the_top_at_300_°C_per_s": "3.0e+13", "log10_rate_constant_per_s": {"rev-vdW-DF2": [4.7, 6.3, 7.4], "r²SCAN+rVV10": [5.3, 6.8, 7.8], "optB88-vdW": [3.3, 5.2, 6.4], "RPBE": [6.0, 7.4, 8.3], "range": [2.7, 2.2, 1.9], "range_without_RPBE": [2.0, 1.6, 1.4]}}}, "in_rev-vdW-DF2": {"apart": {"Cu(cod)*": "Cu to 3 Al and 2 Cu; C to 1 Al (×2)", "Cu(cyclo[CH2CH2CHCHCH2CHCHCH])*": "Cu to 3 Al and 2 Cu; C to 1 Al (×3)", "H*": "H to 1 Al"}, "along_the_path": {"before": {"eV_against_the_top_on_the_structures_mesh": -1.09, "parting_C9–H11_Å": 1.1, "bonded": "Cu to 3 Al and 2 Cu; C to 1 Al (×2)"}, "top": {"eV_against_the_top_on_the_structures_mesh": 0.0, "parting_C9–H11_Å": 1.47, "bonded": "Cu to 3 Al and 2 Cu; H to 1 Al; C to 1 Al"}, "after": {"eV_against_the_top_on_the_structures_mesh": -0.65, "parting_C9–H11_Å": 2.7, "bonded": "Cu to 3 Al and 2 Cu; H to 1 Al; C to 1 Al"}}, "at_the_top": {"bonds_to_the_slab_Å": {"Cu1–Cu(s)": [2.46, 2.66], "Cu1–Al(s)": [2.48, 2.49, 2.68], "H11–Al(s)": [1.88], "C14–Al(s)": [2.18]}, "own_bonds_Å": {"Cu1–C2": 2.17, "Cu1–C4": 2.15, "C2–C4": 1.38, "C4–C6": 1.52, "C6–C9": 1.53, "C9–C12": 1.4, "C12–C14": 1.45, "C14–C16": 1.54, "C2–C19": 1.5, "C16–C19": 1.54}, "bader_charge_e": -1.14, "bader_charges_e": {"Cu1": -0.22, "C2": -0.1, "C4": -0.1, "C6": 0.06, "C9": -0.06, "C12": -0.05, "C14": -0.47, "C16": 0.05, "C19": 0.04}, "work_function_eV": {"clean": 4.09, "with_it": 3.58}, "d_band_centre_of_the_bonded_atoms_when_clean_eV": -3.68, "largest_move_of_a_slab_atom_Å": 0.61, "wavenumbers_cm-1": "987i 57 69 82 101 130 140 169 194 219 237 258 285 313 344 412 491 548 625 668 679 730 761 798 824 848 897 910 942 959 991 1016 1029 1037 1106 1132 1175 1188 1210 1216 1253 1288 1308 1322 1348 1371 1377 1395 1422 1446 1498 1537 2880 2894 2920 2929 2946 2958 2968 2986 3013 3023 3031", "structure_Å": "Cu1 0.00 0.00 1.17; C2 0.26 1.08 3.03; H3 -0.27 2.01 2.79; C4 -0.53 -0.04 3.25; H5 -1.61 0.11 3.15; C6 -0.11 -1.34 3.92; H7 -1.03 -1.83 4.26; H8 0.47 -1.11 4.83; C9 0.65 -2.35 3.07; H10 0.27 -3.38 3.16; H11 0.04 -1.90 1.81; C12 2.01 -2.26 2.74; H13 2.49 -3.19 2.43; C14 2.75 -1.04 2.48; H15 3.81 -1.30 2.33; C16 2.68 0.11 3.51; H17 3.68 0.56 3.55; H18 2.52 -0.34 4.50; C19 1.71 1.29 3.33; H20 1.76 1.90 4.26; H21 2.11 1.97 2.55; Cu(s) 0.43 -0.06 -1.26; Al(s) -0.98 1.80 -0.24; Al(s) 2.51 -0.53 0.38; Cu(s) 1.49 1.86 -0.03; Al(s) -0.83 -2.12 0.16"}}, "run_times": ["a search for a fragment's poses with the learned potential PET-MAD (136 atoms): 1,245 s on 16 vCPUs (Intel Xeon).", "a search for a step's saddles with the learned potential PET-MAD (136 atoms): 1,851 s on 16 vCPUs (AMD EPYC).", "rev-vdW-DF2 search for a saddle and its ends in our DFT code, with the learned potential PET-MAD choosing the steps, 2 runs (136 atoms): 1,979 to 2,463 s each on 16 vCPUs (Intel Xeon).", "rev-vdW-DF2 relaxation of a slab in our DFT code (115 atoms): 109 s on 16 vCPUs (Intel Xeon).", "rev-vdW-DF2 single point on a slab in our DFT code, with a search for lower electronic states, 3 runs (115 to 136 atoms): 36 to 521 s each on 16 vCPUs (AMD EPYC).", "r²SCAN+rVV10 single point on a slab in our DFT code, with a search for lower electronic states, 2 runs (115 to 136 atoms): 228 to 734 s each on 16 vCPUs (AMD EPYC, Intel Xeon).", "optB88-vdW single point on a slab in our DFT code, with a search for lower electronic states, 2 runs (115 to 136 atoms): 85 to 135 s each on 16 vCPUs (AMD EPYC, Intel Xeon).", "RPBE single point on a slab in our DFT code, with a search for lower electronic states, 2 runs (115 to 136 atoms): 70 to 85 s each on 16 vCPUs (AMD EPYC).", "searches for saddles and their ends with a learned potential, and not DFT (136 atoms): 18 s on one shared H100.", "rev-vdW-DF2 force constants of an adsorbate by finite differences in our DFT code, 4 runs (136 atoms): 841 to 1,662 s each on 16 vCPUs (AMD EPYC, Intel Xeon)."]}